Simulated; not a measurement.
{"formula": "Ba4ZnIr2O10", "space_group": "Cmc2_1", "property": "orbital make-up of the electronic states", "method": {"name": "r²SCAN, with Löwdin's projections of the states", "program": "our DFT code", "known_error": "In our tests on 61 crystals, our DFT code and VASP agreed within 0.05 eV on a centre and 1 point on a share nine times in ten, but another choice of orbitals often changes a share by 10 to 60% of itself, and typically moves a centre by 0.1 eV, or by 0.3 for an early metal's d and 0.7 for a metal's p."}, "notes": ["Our DFT code projects the states on free atoms' orbitals, made orthogonal by Löwdin's method, and our own script averages over energy, so counts and shares are approximate.", "A shell's centre is the mean energy of the middle 80% of its filled states, over all its element's atoms, and its marks are the means around their 10% and 90% points. Its count includes its share of the bonds, so a formally empty shell has one too.", "What a shell has below the lowest energy that is counted, as in the 2s bands of N, O and F, is left out, so its count can be short.", "In our tests against measurement (in arXiv:1505.05245 and arXiv:2007.11150), r²SCAN put the d states of Zn and Cd 1.6 to 3.2 eV too high.", "Energies are from the valence-band top, and states are counted down to −12 eV, or −17 for Ba 5p and Zn 3d. A shell may have gaps between its marks, so its centre is a mean and needn't be a level. Weight in a distant band can pull a mark far out, and the centre too.", "The shares of the highest filled and the lowest empty state are means over any states that are degenerate with them. Those within 0.3 eV can differ, since a flatter band nearby can outweigh that state.", "The rest of the states lies in shells that aren't named, such as most elements' outer s, or in no orbital, as between the atoms. Most metals' empty p shells aren't projected on, so their neighbours' counts and shares take in part of that weight.", "The empty d shell of Ba is projected on for the shares, and not for the counts.", "The d shell of Ba is wide enough to take in part of the neighbours' states, so its weight in the filled states can be too high.", "These states are calculated without spin–orbit coupling, which would split Ba 5p and Ir 5d.", "The remaining notes are on the crystal's structure and ground state.", "The magnetic orders were compared without spin–orbit coupling, which is strong on Ir, and can change which is lowest.", "r²SCAN can choose the wrong magnetic order, or give one to a crystal that really has none."], "caution": "The crystal's structure or ground state is in some doubt; see the notes after the results.", "structure": {"cell": {"a": 5.841, "b": 13.456, "c": 13.116}, "sites": [["Ba", "4a", 0, 0.0048, 0], ["Ba", "4a", 0, 0.2206, 0.2428], ["Ba", "4a", 0, 0.2802, 0.5271], ["Ba", "4a", 0, 0.4854, 0.7675], ["Zn", "4a", 0, 0.4029, 0.0381], ["Ir", "4a", 0, 0.1227, 0.7382], ["Ir", "4a", 0, 0.2484, 0.8954], ["O", "4a", 0, 0.0175, 0.2409], ["O", "4a", 0, 0.2048, 0.0339], ["O", "4a", 0, 0.2779, 0.7442], ["O", "4a", 0, 0.4595, 0.5664], ["O", "8b", 0.2245, 0.3544, 0.9193], ["O", "8b", 0.2281, 0.1384, 0.854], ["O", "8b", 0.2396, 0.1328, 0.6381]], "relaxed_in": "r²SCAN", "starting_structure": "a guess, made by putting other elements into another crystal's structure, and relaxing or resizing it with learned potentials"}, "values": {"filled_shells": {"Ba 5p": {"electrons_per_atom": 5.9, "centre_eV": -11.93, "lower_mark_eV": -12.3, "upper_mark_eV": -10.6}, "Zn 3d": {"electrons_per_atom": 9.9, "centre_eV": -5.52, "lower_mark_eV": -6.3, "upper_mark_eV": -3.4}, "Ir 5d": {"electrons_per_atom": 6.4, "centre_eV": -4.61, "lower_mark_eV": -7.1, "upper_mark_eV": -0.5}, "O 2p": {"electrons_per_atom": 5.1, "centre_eV": -3.38, "lower_mark_eV": -6.4, "upper_mark_eV": -1.1}}, "shares_within_0.3_eV_of_the_valence_band_top_percent": {"O 2p": 48, "Ir 5d": 46, "Ba 5d": 3, "Zn 3d": 1, "the rest": 3}, "shares_within_0.3_eV_of_the_conduction_band_bottom_percent": {"Ir 5d": 49, "O 2p": 44, "Ba 5d": 4, "the rest": 3}, "shares_of_the_highest_filled_state_percent": {"O 2p": 49, "Ir 5d": 46, "Ba 5d": 3, "the rest": 2}, "shares_of_the_lowest_empty_state_percent": {"Ir 5d": 50, "O 2p": 42, "Ba 5d": 4, "Zn 3d": 1, "the rest": 2}}, "ground_state": {"method": "r²SCAN", "program": "our DFT code", "energy_above_hull_meV_per_atom": 20, "magnetic_order": "antiferromagnetic"}, "notes_on_the_results": {"notes": ["The highest energy at which Ba 5p holds most of the states is −11.18 eV, and the next band begins 3.50 eV above that.", "The remaining notes are on the crystal's structure and ground state.", "The ground state's band edges weren't searched for again with spin–orbit coupling, so its gap with that may be too wide.", "Without a U, the gap in r²SCAN of a compound with moments on an open d shell can be several times too narrow.", "By the formula's charges, its Ir has four 5d electrons, and in an octahedron spin–orbit coupling usually leaves such an ion with no moment (J = 0). So the real crystal may well have no moments on Ir, and no order of them. In our tests K₂OsBr₆ and Ba₂YIrO₆ kept their moments even with the coupling, though both are really non-magnetic (Warzanowski et al., doi:10.1103/PhysRevB.108.125120, 2023; and Hammerath et al., arXiv:1707.06027, 2017)."]}, "run_times": {"this_property": ["Our DFT code, r²SCAN single point with density of states, 2 runs (68 atoms, 45 k-points, 250-point k-mesh for the density of states, spin-polarised): 31 to 50 min each on 16 vCPUs.", "Of these, the runs added for the analysis of the shells (methods run: r²SCAN) used 8.1 vCPU-hours.", "Of these, the runs added for the analysis of the band edges (methods run: r²SCAN) used 13 vCPU-hours.", "A calculation may also rest on runs that weren't added for it."]}}